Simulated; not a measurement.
{"formula": "Pu2Mo3Si4", "space_group": "P2_1/c", "property": "relaxed structure and formation energy", "method": {"name": "r²SCAN", "program": "dft", "known_error": "On compounds of Pa to Cm in our tests, with or without rVV10, it missed over 50 measured formation enthalpies by 0.07 to 0.08 eV per atom and 147 volumes by 2.2% on average."}, "notes": ["A learned potential took the relaxation's first steps, and DFT finished it. No distortion of lower symmetry was looked for, except any that an order of spins or orbitals brings, so the crystal may be unstable against one.", "The values with spin–orbit coupling rest on a further run, with no atom moved and the spins started along c. All the others leave it out. With Pa to Cm we haven't tested the coupling's effect on the formation energy against measurement, and it can differ much between functionals and between programs.", "The hull is built from a list of measured and predicted phases of these elements, in the same method. Most of those were relaxed by a learned potential and then loosely by DFT, which in a few left the potential's cell as it was.", "In our tests the cohesive energies of 22 transition metals missed by 0.4 eV per atom on average, and a compound carries its elements' errors in proportion.", "In our tests the cohesive energies of Th to Cm missed by up to 1 eV per atom.", "The density takes Pu's mass number as 244.", "The states at the Fermi level are averaged over about 0.1 eV.", "A label such as Mo1 counts that element's sites, in the structure's order.", "Our list of phases has no other structure of this formula, so none was compared.", "A partly filled 5f shell has several states in r²SCAN, and a calculation can end in one that is up to 0.1 eV per atom above the lowest, with another gap and another ranking of the magnetic orders. In our tests, r²SCAN's volumes for metals with moments on plutonium ran from 6% too small to 10% too large.", "The moments on plutonium are the spins alone, without the orbital moment, which opposes the spin and is usually as large or larger. The real moments on plutonium, and their order, may be quite different, and in many such metals they vanish. With five 5f electrons plutonium's real moment is about 1 μB at most, and with six it is zero, so a larger spin here doesn't mean a larger real moment.", "Plutonium has no stable isotope, so this crystal is radioactive.", "DFT can miss strong correlation in the 5f bands of plutonium, so the real states at the Fermi level may be quite different.", "r²SCAN can give a metal moments that are too large, or that the real one lacks, and can choose the wrong order."], "values": {"formation_energy_eV_per_atom": -0.555, "energy_above_hull_meV_per_atom": 0, "cohesive_energy_eV_per_atom": 5.23, "band_gap_eV": 0.0, "states_at_fermi_level_per_eV_per_atom": 0.79, "unenhanced_sommerfeld_coefficient_mJ_per_K2_per_mol_of_atoms": 1.86, "density_g_per_cm3": 9.7, "volume_Å3_per_atom": 16.91, "magnetic_order": "ferromagnetic", "kind_of_order_is_decided_in_this_method": true, "net_moment_μB_per_formula_unit": 9.57, "formation_energy_with_spin_orbit_eV_per_atom": -0.574, "band_gap_with_spin_orbit_eV": 0.0, "states_at_fermi_level_with_spin_orbit_per_eV_per_atom": 0.83, "dimensions_of_bonding": 3, "is_polar": false, "nearest_neighbours_Å": {"Si–Si": 2.52, "Mo–Si": 2.53, "Pu–Si": 2.82}, "neighbours": {"Pu": "7 Si at 2.82 to 3.04 Å, 4 Mo (1 at 3.24, 1 at 3.25 and 2 at 3.28 Å) and 3 Pu (1 at 3.34 and 2 at 3.58 Å)", "Mo1": "6 Si (2 at 2.66, 2 at 2.69 and 2 at 2.70 Å), 4 Mo (2 at 3.00 and 2 at 3.03 Å) and 4 Pu (2 at 3.25 and 2 at 3.28 Å)", "Mo2": "6 Si at 2.53 to 2.67 Å, 2 Mo at 3.00 and 3.03 Å and 2 Pu at 3.24 and 3.28 Å", "Si1": "1 Si at 2.52 Å, 5 Mo at 2.53 to 2.70 Å and 3 Pu (1 at 2.84 and 2 at 2.88 Å)", "Si2": "1 Si at 2.52 Å, 4 Mo at 2.55 to 2.69 Å and 4 Pu (1 at 2.82, 2 at 2.90 and 1 at 3.04 Å)"}, "lowest_mixture_of_other_formulas": [{"formula": "Mo5Si3", "space_group": "I4/mcm", "share_of_atoms": 0.508, "formation_energy_eV_per_atom": -0.399, "structure_is_from": "the Materials Project"}, {"formula": "PuSi", "space_group": "Pnma", "share_of_atoms": 0.444, "formation_energy_eV_per_atom": -0.68, "structure_is_from": "the Materials Project"}, {"formula": "MoSi2", "space_group": "I4/mmm", "share_of_atoms": 0.048, "formation_energy_eV_per_atom": -0.471, "structure_is_from": "the Materials Project"}], "energy_above_that_mixture_meV_per_atom": -28}, "structure": {"cell": {"a": 6.892, "b": 6.907, "c": 6.772, "beta": 109.29}, "sites": [["Pu", "4e", 0.3127, 0.1649, 0.439], ["Mo", "2a", 0, 0, 0], ["Mo", "4e", 0.247, 0.6664, 0.2498], ["Si", "4e", -0.002, 0.1308, 0.6293], ["Si", "4e", 0.4102, 0.5455, 0.6276]], "relaxed_in": "r²SCAN", "before_relaxation": {"source": "a calculated one from the Materials Project", "left_out_as_compressed": true, "compared_with": "the relaxed cell, which is over 3% larger"}}, "notes_on_the_results": {"notes": ["The formation energy is relative to distorted δ-Pu (not its usual form, antiferromagnetic in r²SCAN, unlike the real metal), bcc Mo and diamond Si.", "The relaxed crystal is itself among the listed phases, one from the Materials Project, and the Materials Project or the COD lists a sample in its space group."]}, "run_times": {"relaxation_and_ground_state": ["The learned potential PET-OMat, first guess at the structure, which DFT may not use (18 atoms): 8 s on 4 vCPUs (AMD EPYC).", "r²SCAN single point (18 atoms, 36 k-points, spin-polarised): 87 s on 4 vCPUs (AMD EPYC).", "r²SCAN single point, 23 runs (spin-polarised): from 63 s (18 atoms, 150 k-points, light settings) to 20 min (72 atoms, 80 k-points) on 16 vCPUs, summing to 76 min.", "r²SCAN relaxation, 3 runs (spin-polarised, 6 steps): from 6.5 min (18 atoms, 150 k-points) to 37 min (72 atoms, 36 k-points) on 16 vCPUs (AMD EPYC), summing to 55 min.", "r²SCAN single point with band energies (18 atoms, 320 k-points, bands at 222 k-points, spin-polarised): 4.5 min on 16 vCPUs (AMD EPYC).", "r²SCAN single point with density of states (18 atoms, 72 k-points, 576-point k-mesh for the density of states, spin-polarised): 78 s on 16 vCPUs (AMD EPYC).", "r²SCAN+SOC single point with density of states (18 atoms, 72 k-points, 576-point k-mesh for the density of states): 13 min on 16 vCPUs (AMD EPYC).", "Together these used 40 vCPU-hours."]}}